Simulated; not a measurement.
{"formula": "Ba2CuHgO4", "space_group": "P4/mmm", "property": "barrier to an ion's migration", "of": {"ion": "O", "charge": -2, "mechanism": "interstitial", "path": "the easiest"}, "method": {"name": "r²SCAN in a supercell, on paths from nudged elastic bands in the learned potential PET-OMat", "program": "The DFT code, with UPET 0.3.1 and ASE 3.30 for the paths", "known_error": "For insulators' own interstitials we have compared only four barriers with measurements, and plain r²SCAN was 0.2 to 0.4 eV too low for F in three fluorites, and 0.06 for Ag in AgBr; none of those tests was on a magnet."}, "notes": ["The barrier is the least energy, above the lowest form of one isolated interstitial, at which the hops that were found join into an endless path. The energy to make the interstitial, its binding to other defects, and zero-point motion are left out.", "The potential's own figures, the hops' lengths and the size corrections come from structures that the learned potential PET-OMat relaxed and DFT didn't. The potential was trained on PBE, and has no notion of charge.", "Each energy has its own size correction, for the strain between the defect and its periodic copies, which the potential finds in a cell of 256 atoms.", "The search follows a limited number of forms and hops, and can miss a lower path.", "Fixed settings of the search for hops, unless a run says otherwise: BFGS relaxes the defect's forms to 0.015 eV/Å or for 150 steps, whichever comes first. Each hop is first relaxed halfway along, in up to 5 of the roomiest ways past the atoms in between. Only hops that may bear on a barrier, and a few more, get a band, by one of those ways. Another way gets one only if its middle lies below that band's top, so a lower way can be missed. A band starts with 5 to 9 images between its ends, and has springs of 1 eV/Å² and the improved tangent. FIRE moves it to 0.3 eV/Å or for 25 steps, and then, with its top image climbing and looser limits for the others, to 0.04 eV/Å or for 80 steps. A band that passes a resting place is split there. A top image that hasn't settled is then moved on its own, by BFGS. A hop is given up if its ends relax to other places, if over 0.12 eV/Å is left on its top image, or if an atom jumps over 2.2 Å between images. In a larger cell BFGS relaxes each form and saddle to 0.01 eV/Å or for 110 steps, with a saddle kept from moving along its unstable mode, or along its band if none is found. It counts as lost there if its fastest atom's distance to one of its 4 nearest neighbours changes by over 0.3 Å. Any band still running 120 minutes into the search is stopped, and so is any relaxation at 180 minutes.", "Fixed settings of the denser bands in PET-OMat: up to 12 hops that still have no saddle, and may decide the easiest path or the barrier that was asked for, get such bands from two starts, and keep the lower. Those have 7 to 35 images between their ends, whatever number the run has set, and springs of 5 eV/Å². FIRE moves them whole for up to 250 steps, and only then do their top images climb, by BFGS. They are given up 220 minutes into the search, and in this potential the search's other two limits on time are 180 minutes longer than usual.", "Fixed settings of DFT's correction of a hop: it takes up to 10 quasi-Newton steps, which start from the potential's force constants and move no atom over 0.2 Å. They end once the next is predicted to change the energy by under 0.02 eV, or 0.06 after the last that is allowed, and that change is added. A saddle whose first forces reach 0.15 eV/Å (rms) is also tested by a step off it, if any step is left.", "The values leave out spin–orbit coupling.", "The remaining notes are on the crystal's structure and ground state.", "r²SCAN can choose the wrong magnetic order, or give one to a crystal that really has none."], "caution": "Some of these results are doubtful; see the notes after them.", "structure": {"cell": {"a": 3.888, "c": 9.632}, "sites": [["Ba", "2g", 0, 0, 0.196], ["Cu", "1c", 0.5, 0.5, 0], ["Hg", "1d", 0.5, 0.5, 0.5], ["O", "2f", 0, 0.5, 0], ["O", "2h", 0.5, 0.5, 0.2948]], "relaxed_in": "r²SCAN", "starting_structure": "a calculated one from the Materials Project"}, "values": {"barrier_eV": 0.96, "path_crosses_the_crystal": "in the ab plane", "hops_calculated_in_DFT": [{"between": "two like interstitial sites", "length_Å": 3.89, "direction": "along a", "saddle_above_the_lowest_form_eV": 0.96}], "neighbours_of_the_moving_ion": {"at_the_limiting_saddle": "2 Hg at 2.23 Å and 2 Ba at 2.87 Å", "nearest_other_atom_there": "O at 2.86 Å", "nearest_Hg_there_had_they_not_moved": "1.99 Å"}, "size_correction_in_the_barrier_eV": 0.02, "by_the_learned_potential_alone": {"barrier_eV": 1.03, "energies_along_the_limiting_hop_without_size_correction_eV": [0.0, 0.17, 0.56, 0.91, 1.01, 0.91, 0.56, 0.17, 0.0], "limiting_hop_bows_by_Å": 0.5}}, "ground_state": {"method": "r²SCAN", "program": "dft", "energy_above_hull_meV_per_atom": 0, "magnetic_order": "antiferromagnetic"}, "notes_on_the_results": {"notes": ["The supercell has 128 atoms and repeats every 11.0 Å, with the crystal's lattice held. The interstitial is made by adding O²⁻, against a uniform background charge, so no polaron goes with it.", "As the potential relaxes it, without DFT, the interstitial is at (0.00, 0.00, 0.50), with 4 Hg at 2.64 Å and 2 Ba at 2.66 Å.", "The supercell's net moment is 0.0 μB with the interstitial at rest, and 0.0 at the saddle. Each was started from one pattern of spins, and other states of the spins or orbitals, which weren't searched, could shift the barrier.", "On the potential's interstitial and saddle, r²SCAN found forces of 0.13 eV/Å (rms). Relaxing them in r²SCAN moved atoms by up to 0.06 Å. That took 1 step for the interstitial and 1 step for the saddle.", "Of 4 candidate hops, the potential has a finished band for 3. The search dropped 1 of the 4 beforehand, for lying over about 5 eV halfway or for sliding to another resting place. With no correction for the cell's size, it has the limiting hop's top at 1.01 eV. The lowest hops that this calculation left to the potential are one in which 2 atoms move together, by 3.39 and 3.38 Å, with its top at 1.29 eV; another in which 2 atoms move together, by 3.39 and 3.38 Å, at 1.30 eV.", "No barrier is given for all three directions, since the search in the learned potential failed to reach the saddle of a hop that may decide the barrier.", "To the potential this lattice is squeezed, with a mean pressure of 2.8 GPa, which can shift its own values. PET-OMat takes no spins as input, and learned mostly from parallel ones.", "In the supercell the potential has 1.01 eV for the saddle that limits its own easiest path, and on the same structures, with no atom moved, a second potential, MACE-MPA-0, has 0.84 eV.", "The remaining notes are on the crystal's structure and ground state.", "Without a U, the gap in r²SCAN of a compound with moments on an open d shell can be several times too narrow."]}, "run_times": {"this_property": ["The learned potential PET-OMat, relaxations and nudged elastic bands for an interstitial's hops, then single points of the smaller cell in MACE-MPA-0 (129 atoms, at least 3 paths, minima and saddles relaxed again with 257 atoms): 6.7 min on 16 vCPUs (AMD EPYC).", "The learned potential PET-OMat, finite-difference Hessian to precondition DFT's steps, 2 runs (129 atoms): 2.2 to 2.3 min each on 4 vCPUs (AMD EPYC).", "r²SCAN single point, 4 runs (129 atoms, 4 k-points, spin-polarised, charged cell): 54 to 88 s each on 16 vCPUs (AMD EPYC), summing to 4.3 min.", "Together these used 3.2 vCPU-hours."]}}